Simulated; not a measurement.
{"formula": "Li3SmSb2", "space_group": "P-3m1", "property": "band gap", "method": {"name": "HSE06, without phonons or spin–orbit coupling", "program": "our DFT code", "known_error": "In our tests on six semiconductors with 4f electrons in the core, HSE06's gap was narrower than the measured one, mostly an edge of absorption, by 0.35 eV on average and by up to 0.6."}, "notes": ["Real 4f levels can lie within the gap, and absorb light below it.", "Spin–orbit coupling, which is left out, may narrow this gap.", "The remaining notes are on the crystal's structure and ground state.", "Sm is calculated as trivalent, with its 4f electrons held in the core, so their moment and levels are left out. Its PAW file is pslibrary's, regenerated with an added f projector that was set by agreement with VASP.", "The ground state's values with spin–orbit coupling are our DFT code's without it, plus the changes that VASP finds in r²SCAN, since our DFT code can't add it with our PAW files that hold 4f electrons in the core."], "caution": "The crystal's structure or ground state is in some doubt; see the notes after the results.", "structure": {"cell": {"a": 4.567, "c": 7.279}, "sites": [["Li", "1a", 0, 0, 0], ["Li", "2d", "1/3", "2/3", 0.1463], ["Sm", "1b", 0, 0, 0.5], ["Sb", "2d", "1/3", "2/3", 0.7526]], "relaxed_in": "r²SCAN", "starting_structure": "a calculated one from the Materials Project"}, "values": {"band_gap_eV": 0.07, "gap_type": "indirect", "valence_top_at": "Γ", "conduction_bottom_at": "L", "least_direct_gap_eV": 1.22, "least_direct_gap_at": "L", "band_gap_with_spin_orbit_eV": null}, "ground_state": {"method": "r²SCAN", "program": "our DFT code", "energy_above_hull_meV_per_atom": 0, "band_gap_eV": 0.0, "band_gap_with_spin_orbit_eV": 0.0, "magnetic_order_without_4f_moments": "none"}, "notes_on_the_results": {"notes": ["The gap with spin–orbit coupling isn't calculated, since our PAW files with 4f electrons in the core are only scalar-relativistic. The change that VASP finds in the ground state's gap can't stand in for it, since that gap is closed or may be inverted.", "The remaining notes are on the crystal's structure and ground state.", "The ground state's bands, in r²SCAN, touch or overlap only slightly, and that functional can close a real gap."]}, "run_times": {"this_property": ["Our DFT code, HSE06 single point (6 atoms, 144 k-points): 21 s on 16 vCPUs (AMD EPYC)."]}}